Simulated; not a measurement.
{"formula": "Zr4N5", "space_group": "C2/m", "property": "surface energy and work function", "of": {"face": "(2 0 1)", "termination": "N, with ZrN at 0.50 Å beneath it as cut"}, "method": {"name": "r²SCAN on a slab", "program": "dft", "known_error": "In our r²SCAN tests, work functions were 0.2 eV too low on average and up to 0.7 (37 faces of 16 crystals), and five elements' mean surface energies within 21% of measurement; compounds' are untested."}, "notes": ["The surface stress is rough: in our test on one face of a metal, it went from 0.8 to 1.9 N/m with the mesh and the thickness.", "The cut breaks 26.0 Zr–Zr (3.31 to 3.41 Å) and 15.6 Zr–N (2.10 to 2.45 Å) bonds per nm², for the two new faces together.", "The slab is bare and stoichiometric. A learned potential (PET-OMat) chose its cut and starting positions, from which r²SCAN relaxed it. A reconstruction may have been missed, and no other thickness was tried."], "values": {"surface_energy_J_per_m2": 1.29, "work_function_eV": 3.17, "tensile_surface_stress_averaged_over_directions_N_per_m": 1.6, "outer_atoms_move_out_from_slab_middle_A": {"N": -0.02}}, "structure": {"cell": {"a": 10.78, "b": 3.224, "c": 8.121, "beta": 122.56}, "sites": [["Zr", "4i", 0.2327, 0, 0.3178], ["Zr", "4i", 0.4151, 0, 0.1161], ["N", "2a", 0, 0, 0], ["N", "4i", 0.1975, 0, 0.8112], ["N", "4i", 0.3757, 0, 0.6233]], "relaxed_in": "r²SCAN", "starting_structure": "a calculated one from the Open Quantum Materials Database", "slab": {"atoms": 36, "thickness_A": 12.4, "surface_cell": {"a": 3.22, "b": 12.03, "gamma": 82.3}}}, "ground_state": {"method": "r²SCAN", "program": "dft", "energy_above_hull_meV_per_atom": 0, "magnetic_order": "none"}, "run_times": {"this_property": ["The learned potential PET-OMat, first guess at the structure, which DFT may not use (9 atoms): 17 s on 4 vCPUs (AMD EPYC).", "The learned potential PET-OMat, screening and relaxations of candidate slabs, 3 runs (at most 112 atoms): from 48 s (1 face) to 2.4 min (16 faces) on 16 vCPUs, summing to 4.1 min.", "r²SCAN relaxation in a fixed cell (36 atoms, 36 k-points, cell with vacuum, 6 steps): 42 s on 16 vCPUs (AMD EPYC).", "r²SCAN single point, 2 runs: 31 s (36 atoms, 85 k-points, cell with vacuum) and 40 s (9 atoms, 2,040 k-points) on 16 vCPUs.", "r²SCAN single point, 2 runs (9 atoms): 51 s (1,785 k-points) and 53 s (1,856 k-points) on 4 vCPUs.", "r²SCAN relaxation in a fixed cell (45 atoms, 36 k-points, cell with vacuum, 7 steps): 40 s on 16 vCPUs (AMD EPYC).", "r²SCAN relaxation in a fixed cell (45 atoms, 30 k-points, cell with vacuum, 7 steps): 5 s on one H100 GPU.", "r²SCAN single point, 2 runs (45 atoms, cell with vacuum): 34 s (64 k-points) and 37 s (68 k-points) on 16 vCPUs (AMD EPYC).", "Together these used 2.2 vCPU-hours and 5 s of an H100.", "These runs were for 3 cuts of its faces together."]}}